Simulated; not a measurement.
{"step": "SiH3OH* → SiH2OH* + H*", "face": "Ru(10-11)", "about": "Part of a network of reactions for the thermal atomic layer deposition of Ru on itself. The slab was cut from the crystal at rev-vdW-DF2's lattice (a = 2.711, c = 4.276 Å), and is 6.5 Å thick, with its lowest 50% of atoms held. In rev-vdW-DF2 its surface energy is 10% above that of the lowest face that was tried, (0001). In rev-vdW-DF2's tests of this slab with Cl, CO and an adatom, a finer k-mesh than the energies' moved an energy of adsorption by up to 0.02 eV (1.0%), a wider cell (where the site was the same) by 0.008 eV (0.4%), and more held layers by 0.09 eV (4.8%), where the percentages are of those energies' mean size.", "method": "Plane-wave PAW DFT in our DFT code. rev-vdW-DF2 made the structures and vibrations, from starts that learned potentials proposed, and r²SCAN+rVV10, optB88-vdW and RPBE are single points on those structures. optB88-vdW is close kin to rev-vdW-DF2, so their agreement shows little, and RPBE has no dispersion, so it binds large fragments too weakly. A star marks what is adsorbed. Each fragment is alone in its cell on a clean face, where a film that grows is crowded and rough. Energies are electronic, with no zero-point energy unless they say so. The slab is Ru56, with its lowest 28 atoms held, in a cell of 0.93 nm² by 22.5 Å, with a dipole correction. Its k-mesh is 2×2 shifted for structures and 3×3 for energies, which are extrapolated from a Gaussian smearing of 0.2 eV. Each energy had a search for lower electronic states. rev-vdW-DF2's also tested for a magnet, and the other methods have spin only where it found one. Wavenumbers are with the slab held still, so by the reduced mass the stretch of a bond to one of its atoms is too low, by up to about half where that atom is much the lighter. Reactants and products are each at their lowest found, and apart, from runs that aren't among those timed here. For a metal complex that any cycle doses, a whole silane, H2, O2, O3 and N2O, that is only among the forms in which it lands from the gas. Free molecules and solids were relaxed in rev-vdW-DF2 too, in cells and meshes of their own, and each method has one cutoff for them and the slab. Atoms count as bonded within 1.22 times the sum of their covalent radii plus 0.1 Å, and hollows of different stacking aren't told apart.", "search": "The learned potential PET-MAD began 18 scans and 40 guesses with the bonds half made, and refined the lowest, which it also tried at 24 other places. Another learned potential climbed from 32 copies of the lowest tops. DFT tried 3 of the lowest paths, and a lower one may exist. Moves between sites and conformers are taken to be faster than the step. One calculator jumped between all these structures, which is the likely cause of any warning on its trajectory's energy.", "known_errors": ["Against 15 barriers of small molecules on Ru, Rh, Ir and NiAl, derived from measurements (three are those of functionals that match molecular beams, one of them RPBE), the mean absolute error was 0.41 eV (46% of the mean size) in rev-vdW-DF2, 0.50 (55%) in r²SCAN+rVV10, 0.35 (39%) in optB88-vdW and 0.16 (18%) in RPBE. On average rev-vdW-DF2 put the 7 from the gas 0.56 eV (77%) too low, the 5 splittings on the surface 0.29 eV (31%) too low and the 3 recombinations 0.28 eV (22%) too high. In rev-vdW-DF2, 29 differences between them of over 0.2 eV (0.87 on average) were 58% off, and 86% had the right sign. So rev-vdW-DF2 missed our pass mark (0.2 eV and 25%, with differences under 50% off and 85% right in sign). RPBE met it. Trends between faces are barely tested. No measured case had a halogen, a precursor or a large ligand, or was on Mo or a silicide.", "A random 162 steps were searched again on PET-MAD alone, about three times as hard and from another seed. In rev-vdW-DF2 its top was over 0.1 eV lower (about 14% of a typical barrier) in 24, and that much higher in 11. Only 10 of the lower ones were converged saddles that lead to the products, and those were at most 0.5 eV lower.", "As a test of the program alone, VASP made r²SCAN+rVV10 single points on the same structures for 1099 steps of smaller fragments without spin. Its barriers differed from our DFT code's by a mean 0.004 eV (0.6% of their mean size), and by at most 0.03."], "outcome": "On the lowest proposed path DFT found no saddle, and its start relaxed straight to the products. The top is no stationary point: DFT relaxed it with its reacting coordinates held where PET-MAD's path was highest, and with springs on any other bond within the adsorbate that was about to part.", "top_above_the_free_molecule_eV": {"r²SCAN+rVV10": -3.16, "optB88-vdW": -2.5, "RPBE": -1.78, "signs": "agree"}, "rates": {"about": "By transition-state theory, at kT/h over the highest in free energy of the top and the two sides, with no tunnelling, diffusion or count of equivalent paths. Where two fragments meet, a constant is per site, and is to be multiplied by both coverages. The adsorbate's atoms vibrate harmonically on a rigid slab, with imaginary modes and those under 50 cm⁻¹ raised to that, which understates the entropy of what is loosely bound.", "°C": [200, 300, 400], "backward": {"rev-vdW-DF2_zero_point_change_to_the_top_eV": 0.03, "rev-vdW-DF2_prefactor_over_the_top_at_300_°C_per_s": "2.6e+12", "log10_rate_constant_per_s": {"rev-vdW-DF2": [4.5, 5.9, 6.9], "r²SCAN+rVV10": [3.9, 5.4, 6.4], "optB88-vdW": [5.1, 6.4, 7.3], "RPBE": [3.0, 4.7, 5.8], "range": [2.1, 1.7, 1.5], "range_without_RPBE": [1.2, 1.0, 0.9]}}}, "in_rev-vdW-DF2": {"apart": {"H*": "H to 3 Ru", "SiH2OH*": "Si to 3 Ru; H to 1 Ru (×2)"}, "along_the_path": {"top": {"eV_against_the_top_on_the_structures_mesh": 0.0, "parting_Si3–H4_Å": 2.1, "bonded": "O to 1 Ru; Si to 3 Ru; H to 1 Ru (×2)"}, "after": {"eV_against_the_top_on_the_structures_mesh": -0.45, "parting_Si3–H4_Å": 2.84, "bonded": "O to 1 Ru; Si to 3 Ru; H to 3 Ru (×2)"}}, "at_the_top": {"bonds_to_the_slab_Å": {"O1–Ru(s)": [2.26], "Si3–Ru(s)": [2.33, 2.39, 2.8], "H4–Ru(s)": [1.67], "H5–Ru(s)": [1.7]}, "own_bonds_Å": {"O1–H2": 0.97, "O1–Si3": 1.74, "Si3–H5": 1.77, "Si3–H6": 1.49}, "bader_charge_e": 0.04, "bader_charges_e": {"O1": -1.32, "H2": 0.57, "Si3": 2.0, "H4": -0.19, "H5": -0.38, "H6": -0.64}, "work_function_eV": {"clean": 5.2, "with_it": 4.6}, "d_band_centre_of_the_bonded_atoms_when_clean_eV": -1.38, "largest_move_of_a_slab_atom_Å": 0.12, "wavenumbers_cm-1": "310i 128 150 218 248 267 353 364 471 609 653 748 821 878 1665 1753 2145 3642", "structure_Å": "O1 0.00 0.00 2.23; H2 0.35 -0.73 2.78; Si3 -1.66 -0.07 1.70; H4 -1.59 1.99 1.30; H5 -1.82 -1.81 1.45; H6 -2.46 -0.03 2.95; Ru(s) 0.60 -0.11 0.06; Ru(s) -1.72 1.28 -0.20; Ru(s) -1.72 -1.50 -0.22"}}, "notes": ["SiH3OH* has no energy, as it relaxed to SiHOH* + 2 H*.", "Past the top further bonds part, to give SiHOH* + 2 H*, so the path doesn't end at the equation's products, and any backward rate follows only from detailed balance."], "doubts": ["Some of these results are doubtful; see the notes after them."], "notes_on_the_results": {"doubts": ["On PET-MAD the molecule broke as it landed in 39 of 40 tries, so it probably also has a faster way to split than this one."]}, "run_times": ["a search for a fragment's poses with the learned potential PET-MAD (62 atoms): 372 s on 16 vCPUs (Intel Xeon).", "a search for a step's saddles with the learned potential PET-MAD (62 atoms): 839 s on 16 vCPUs (AMD EPYC).", "rev-vdW-DF2 search for a saddle and its ends in our DFT code, with the learned potential PET-MAD choosing the steps, 2 runs (62 atoms): 319 to 609 s each on 16 vCPUs (AMD EPYC, Intel Xeon).", "rev-vdW-DF2 relaxation of a slab in our DFT code (56 atoms): 27 s on 16 vCPUs (AMD EPYC).", "rev-vdW-DF2 single point on a slab in our DFT code, with a search for lower electronic states, 3 runs (56 to 62 atoms): 19 to 381 s each on 16 vCPUs (AMD EPYC, Intel Xeon).", "r²SCAN+rVV10 single point on a slab in our DFT code, with a search for lower electronic states, 2 runs (56 to 62 atoms): 127 to 134 s each on 16 vCPUs (AMD EPYC).", "optB88-vdW single point on a slab in our DFT code, with a search for lower electronic states, 2 runs (56 to 62 atoms): 45 to 70 s each on 16 vCPUs (AMD EPYC, Intel Xeon).", "RPBE single point on a slab in our DFT code, with a search for lower electronic states, 2 runs (56 to 62 atoms): 24 to 65 s each on 16 vCPUs (AMD EPYC, Intel Xeon).", "searches for saddles and their ends with a learned potential, and not DFT (62 atoms): 30 s on one shared H100.", "rev-vdW-DF2 force constants of an adsorbate by finite differences in our DFT code (62 atoms): 378 s on 16 vCPUs (AMD EPYC)."]}